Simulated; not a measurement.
{"material": "NiAl", "family": "compounds of solder joints and wire bonds", "design": {"compound": "NiAl", "pad": "Ni", "solder": "Al"}, "formula": "NiAl", "started_from": "a measured structure of the plain compound (Wyckoff, Crystal Structures, volume 1, 1963; Crystallography Open Database 9008802)", "space_group_of_that_start": "Pm-3m", "method": "r²SCAN, at 0 K, with the cell and atoms relaxed and without spin–orbit coupling", "check_against_measurements": {"summary": "For plain compounds the change of volume passed its check against diffraction, where differences between two missed by 1.6 percentage points (root mean square, 106 crystals), or 2.1 for those of Fe and Co (19). Differences in the heat missed calorimetry's by 11 kJ for each mole of atoms on 44 crystals, and by 9 on 8 of Fe and Co. Young's modulus was compared with measurements on 15, one of them calculated in another structure, while Fe₃Al, tried later, gave no value. The energy above rivals is unchecked.", "properties": {"change of volume": {"bar": "met", "least_change_taken_as_resolved": "2.2 percentage points"}, "heat of reaction": {"bar": "missed, with an error in a change of 11 kJ for each mole of atoms, against a bar of 8 and 27 for predicting no change", "least_change_taken_as_resolved": "11.1 kJ/mol of atoms"}, "Young's modulus": {"bar": "missed, with an error in a ratio of a factor of 1.33, against a bar of 1.22 and 1.58 for predicting no change", "least_change_taken_as_resolved": "34%"}}}, "warnings": "The compound is in the lowest of the ordered structures that were tried, which isn't always the one that is known, and it may form only when hot or under pressure. Most measured compounds of Cu, Ni, Fe and Co give out more heat than is calculated, so a positive heat needn't mean that one doesn't form. The rivals are the elements and a list of binary compounds, calculated in the same way, with no solid solutions or ternary compounds. Phonons aren't tested.", "volume_change_on_forming_from_the_solid_elements_percent": -11.2, "heat_of_formation_kJ_per_mole_of_atoms": -65.27, "energy_above_its_rivals_kJ_per_mole_of_atoms": -5.5, "rivals_lowest_mixture_by_shares_of_the_atoms": {"Ni3Al4": 0.636, "Ni5Al3": 0.364}, "largest_move_of_an_atom_on_relaxing_angstrom": 0.0, "largest_strain_of_the_cells_shape_percent": 0.0, "passes_the_test_of_stability": true, "test_of_stability": "On relaxing, no atom moves by over 0.6 Å and the cell's shape strains by at most 12%. The crystal also lies at most 5 kJ for each mole of atoms above its rivals, or, if the compound without additives already lies above its own rivals, at most 5 kJ more than that.", "volume_cubic_angstrom_per_atom": 11.734, "density_g_per_cm3": 6.062, "structure_before_relaxing": {"cell_angstrom": [[2.881, 0.0, 0.0], [0.0, 2.881, 0.0], [0.0, 0.0, 2.881]], "symbols": ["Ni", "Al"], "fractional_positions": [[0.0, 0.0, 0.0], [0.5, 0.5, 0.5]]}, "structure_after_relaxing": {"cell_angstrom": [[2.863, 0.0, 0.0], [0.0, 2.863, 0.0], [0.0, 0.0, 2.863]], "symbols": ["Ni", "Al"], "fractional_positions": [[0.0, 0.0, 0.0], [0.5, 0.5, 0.5]]}, "hill_moduli_GPa": {"young": 219.4, "bulk": 176.8, "shear": 84.8}, "elastic_constants_in_the_relaxed_structures_axes_GPa": [[233.2, 148.5, 148.5, 0.0, 0.0, -0.0], [148.5, 233.2, 148.5, 0.0, 0.0, 0.0], [148.5, 148.5, 233.2, 0.0, 0.0, 0.0], [0.0, 0.0, 0.0, 134.6, 0.0, 0.0], [0.0, 0.0, 0.0, 0.0, 134.6, 0.0], [-0.0, 0.0, 0.0, 0.0, 0.0, 134.6]], "elasticity": "Voigt order xx, yy, zz, yz, xz, xy, with engineering shears, from stresses under strains of about 1% with the atoms relaxed. The moduli are Hill's means for random grains.", "run_times": ["r²SCAN relaxation of the cell, 2 runs (2 atoms): 12 to 33 s each on 4 vCPUs (Intel Xeon).", "r²SCAN relaxation in a strained cell, 3 runs (2 atoms): 27 to 45 s each on 4 vCPUs (Intel Xeon).", "r²SCAN bands in the DFT code (2 atoms): 5 s on 16 vCPUs (Intel Xeon)."]}